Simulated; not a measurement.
{"formula": "C10H8ClN", "space_group": "Pca2_1", "property": "Bader charges", "method": {"name": "r²SCAN+rVV10, with Bader's analysis of the density", "program": "our DFT code", "known_error": "In our tests on over 100 crystals, our DFT code's and VASP's mean charges of an element differed by 0.01 e in the median, and by about 0.3 e at most, in perchlorates, where our DFT code's match a calculation with all the electrons."}, "notes": ["Sites are numbered by element in the order of the structure's list, and are given only where an element's atoms differ by 0.05 e or more.", "A Bader charge is not an oxidation state: in a salt it's usually smaller, and in an alloy it also counts how the atoms share the space.", "Our own script averages the atoms' charges, and gives any maximum of the density on a bond between two like atoms of a non-metal or metalloid to those atoms.", "The remaining notes are on the crystal's structure and ground state.", "In a crystal of molecules, the gap in r²SCAN+rVV10 was typically 35 to 45% narrower than by G₀W₀ in our tests."], "values": {"mean_charges_e": {"C": 0.1, "H": 0.06, "N": -1.29, "Cl": -0.24}, "charges_of_unlike_sites_e": {"C1": 0.01, "C2": -0.03, "C3": -0.03, "C4": 0.04, "C5": -0.03, "C6": -0.04, "C7": 0.62, "C8": 0.55, "C9": -0.01, "C10": -0.04, "H1": 0.07, "H2": 0.07, "H3": 0.03, "H4": 0.04, "H5": 0.06, "H6": 0.04, "H7": 0.09, "H8": 0.1}, "mean_basin_volumes_Å3": {"C": 10.2, "H": 6.4, "N": 15.6, "Cl": 29.6}}, "structure": {"cell": {"a": 12.311, "b": 5.017, "c": 13.023}, "sites": [["C", "4a", 0.0687, 0.1472, 0], ["C", "4a", 0.0712, 0.0946, 0.1059], ["C", "4a", 0.1048, 0.3203, 0.3618], ["C", "4a", 0.1339, 0.0065, 0.9339], ["C", "4a", 0.1402, 0.9045, 0.1448], ["C", "4a", 0.1584, 0.4211, 0.5448], ["C", "4a", 0.1695, 0.4751, 0.4384], ["C", "4a", 0.2049, 0.8044, 0.9698], ["C", "4a", 0.208, 0.759, 0.078], ["C", "4a", 0.2188, 0.5628, 0.614], ["H", "4a", 0.0148, 0.2984, 0.97], ["H", "4a", 0.018, 0.2072, 0.1561], ["H", "4a", 0.0192, 0.3797, 0.3629], ["H", "4a", 0.1072, 0.1073, 0.3789], ["H", "4a", 0.102, 0.2677, 0.5697], ["H", "4a", 0.1366, 0.3545, 0.2851], ["H", "4a", 0.1448, 0.8635, 0.2265], ["H", "4a", 0.2124, 0.5292, 0.6961], ["N", "4a", 0.2343, 0.6628, 0.4024], ["Cl", "4a", 0.1274, 0.0732, 0.8035]], "relaxed_in": "r²SCAN+rVV10", "starting_structure": "a measured one from the Crystallography Open Database"}, "ground_state": {"method": "r²SCAN+rVV10", "program": "our DFT code", "energy_above_hull_meV_per_atom": 237, "magnetic_order": "none"}, "notes_on_the_results": {"notes": ["The remaining notes are on the crystal's structure and ground state.", "Its volume ends 5% smaller than in the measured structure from which it began. The calculation leaves out thermal and zero-point expansion."]}, "run_times": {"this_property": ["Our DFT code, r²SCAN+rVV10 single point with Bader charges (80 atoms, 60 k-points): 54 s on 16 vCPUs (Intel Xeon)."]}}